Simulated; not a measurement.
{"material": "Sn(100) on KBr(001) (rock salt structure)", "family": "metal films on oxides and halides", "design": {"metal": "Sn(100)", "substrate": "KBr(001)"}, "interface": "Sn(100) on KBr(001) (rock salt structure)", "metal_structure": "β-tin", "model": "A clean film on a clean face, at 0 K. It is strained to a common cell with at least six of its atoms to a layer, and never to a smaller one or a multiple of that, even where the two lattices match, so it usually meets the face at many different sites. The work of adhesion is the work to part them, or twice the metal's surface energy if that is less. The contact angle follows from it by the Young–Dupré equation.", "method": "r²SCAN+rVV10 with PAW, in the DFT code. The learned potential PET-MAD searched for the face's reconstruction and the film's placing, and DFT relaxed the lowest that it found, with the ceramic's lower half held and the film's outer layers rigid. There is no dipole correction. Each material's crystal, the ceramic's surface energy and the metal's were calculated once beforehand, and aren't among this design's timed runs. The crystals are from the DFT code, and a surface energy whose method isn't given above is from the DFT code.", "check_against_measurements": {"summary": "The work of adhesion was compared with published wetting, mostly read at second hand (Harding 1970, Ogino 1973, Li 1992, Gladkikh 2015, and others). Nearly all is of liquid drops, whose works were divided by 0.78, the median ratio of the liquids' measured tensions to the calculated surface energies. On 46 pairs, changes were 0.73 J/m² off, against 0.84 for predicting none, but changes of substrate alone were no better than predicting none, and Fe, Co and Ni on silica came out about 1 J/m² too low. So the least change is supported only for a change of metal. A single contact angle, fitted to all pairs, does better, at 0.60. Pairs that reacted in the laboratory were left out, though some are allowed here, such as Ti on MgO. The angle was not scored, and the height and the barrier are unchecked. Three pairs that were found later, on Y₂O₃ and BaTiO₃, were missed by 0.4 to 0.6 J/m², and leave those figures nearly as they are. Only 16 of the listed crystals were compared, so the rest are unchecked, as are films of Sb, Bi and compounds.", "properties": {"work of adhesion": {"bar": "missed, with an error in a change of 0.73 J/m² where at most 0.45 was allowed, and 73% of signs right where 80% were needed", "least_change_taken_as_resolved": "0.8 J/m²"}}, "failed": {"a work of adhesion's change between two substrates": "an error in a change of 0.68 J/m², against a bar of 0.45 and 0.60 for predicting no change"}}, "caution": "Some of these results are doubtful; see the notes after them.", "work_of_adhesion_J_per_m2": 0.27, "work_to_part_J_per_m2": 0.27, "work_to_part_before_sides_relax_J_per_m2": 0.27, "work_to_part_by_PET_MAD_J_per_m2": 0.06, "given_back_as_sides_relax_J_per_m2": {"film": 0.0, "ceramic": 0.0}, "contact_angle_degrees": 123, "metal_surface_energy_J_per_m2": 0.59, "ceramic_surface_energy_mean_of_both_faces_J_per_m2": 0.19, "first_layer_above_highest_ceramic_atom_angstrom": 3.55, "first_layer_to_nearest_ceramic_atom": {"Sn–Br": {"least_angstrom": 3.58, "mean_angstrom": 4.02, "film_atoms": 16, "film_atoms_near_the_least": 7, "near_means_within_angstrom": 0.35}, "Sn–K": {"least_angstrom": 3.68, "mean_angstrom": 4.06, "film_atoms": 16, "film_atoms_near_the_least": 8, "near_means_within_angstrom": 0.35}}, "in_the_top_angstrom_of_a_cell_of_the_bare_face": "1 Br and 1 K", "area_angstrom2": 149.5, "film_principal_strains": [0.0359, -0.0252], "angle_as_laid_between_film_shortest_in_plane_bond_and_face_shortest_repeat_degrees": 29.1, "k_mesh": [4, 1, 1], "electron_barrier_with_HSE06_edges_eV": 2.8, "ceramic_HSE06_gap_on_its_mesh_eV": 5.69, "barrier_range_over_the_middle_atoms_eV": 0.09, "barrier_definition": "The bulk's HSE06 conduction edge, lined up on the electrostatic potential at the slab's middle atoms, less the slab's r²SCAN+rVV10 Fermi level. The range is the span of those atoms' line-ups. That span is between single sites of a thin, relaxed slab, and isn't the mean's error. In 173 test designs the innermost atoms alone moved the mean by at most about 0.25 eV.", "crystals": ["KBr is indexed in Fm-3m, with a = 6.537 Å, as DFT relaxed it. It started from the Crystallography Open Database's entry 9008650, which PET-MAD relaxed first."], "structure_relaxed_by_PET_MAD": {"cell_angstrom": [[4.622, 4.622, 0.0], [-18.488, 13.866, 0.0], [0.0, 0.0, 30.111]], "elements": ["Br", "Br", "Br", "Br", "Br", "Br", "Br", "K", "K", "K", "K", "K", "K", "K", "Br", "Br", "Br", "Br", "Br", "Br", "Br", "K", "K", "K", "K", "K", "K", "K", "Br", "Br", "Br", "Br", "Br", "Br", "Br", "K", "K", "K", "K", "K", "K", "K", "Sn", "Sn", "Sn", "Sn", "Sn", "Sn", "Sn", "Sn", "Sn", "Sn", "Sn", "Sn", "Sn", "Sn", "Sn", "Sn", "Sn", "Sn", "Sn", "Sn", "Sn", "Sn", "Sn", "Sn", "Sn", "Sn", "Sn", "Sn", "Sn", "Sn", "Sn", "Sn", "Sn", "Sn", "Sn", "Sn", "Sn", "Sn", "Sn", "Sn", "Sn", "Sn", "Sn", "Sn", "Sn", "Sn", "Sn", "Sn", "Sn", "Sn", "Sn", "Sn", "Sn", "Sn", "Sn", "Sn", "Sn", "Sn", "Sn", "Sn", "Sn", "Sn", "Sn", "Sn"], "positions_angstrom": [[-11.555, 16.173, 5.5], [-6.933, 11.551, 5.5], [-11.555, 11.551, 5.5], [-2.311, 6.929, 5.5], [-6.933, 6.929, 5.5], [-16.177, 16.173, 5.5], [-2.311, 2.307, 5.5], [-13.865, 13.861, 5.517], [-9.242, 9.239, 5.517], [-9.242, 13.861, 5.517], [-4.62, 4.617, 5.517], [-4.62, 9.239, 5.517], [-13.865, 18.483, 5.517], [0.002, 4.617, 5.517], [-13.866, 13.866, 8.8], [-9.244, 9.244, 8.8], [-9.244, 13.866, 8.8], [-4.622, 4.622, 8.8], [-4.622, 9.244, 8.8], [0.0, 0.0, 8.8], [0.0, 4.622, 8.8], [-11.555, 16.177, 8.8], [-6.933, 11.555, 8.8], [-11.555, 11.555, 8.8], [-2.311, 6.933, 8.8], [-6.933, 6.933, 8.8], [2.311, 2.311, 8.8], [-2.311, 2.311, 8.8], [-11.564, 16.177, 12.096], [-6.945, 11.545, 12.086], [-11.571, 11.554, 12.093], [-2.314, 6.926, 12.107], [-6.947, 6.922, 12.085], [2.321, 2.329, 12.116], [-2.326, 2.3, 12.097], [-13.863, 13.858, 12.108], [-9.262, 9.234, 12.13], [-9.25, 13.847, 12.121], [-4.643, 4.625, 12.102], [-4.642, 9.241, 12.123], [-18.478, 13.872, 12.097], [-0.014, 4.618, 12.104], [-5.291, 11.182, 15.809], [-9.361, 15.247, 15.802], [-13.462, 19.215, 15.798], [-17.433, 23.254, 15.805], [-2.957, 13.491, 15.807], [-7.046, 17.511, 15.804], [-15.763, 16.879, 15.787], [-19.782, 20.958, 15.791], [-2.462, 9.957, 15.814], [-6.549, 13.981, 15.808], [-10.593, 18.066, 15.798], [-14.572, 22.101, 15.788], [-0.15, 12.225, 15.798], [-8.842, 11.676, 15.816], [-12.855, 15.75, 15.798], [-16.876, 19.809, 15.792], [-4.406, 8.007, 18.726], [-8.448, 12.069, 18.743], [-12.518, 16.098, 18.749], [-16.56, 20.126, 18.755], [-2.097, 10.325, 18.751], [-6.142, 14.379, 18.734], [-10.203, 18.415, 18.724], [-14.249, 22.444, 18.719], [-5.667, 10.79, 18.741], [-9.721, 14.848, 18.726], [-13.75, 18.899, 18.723], [-17.798, 22.931, 18.727], [-3.363, 13.11, 18.732], [-7.41, 17.162, 18.75], [-11.438, 21.22, 18.768], [-20.098, 20.626, 18.755], [-5.189, 11.285, 21.677], [-9.234, 15.329, 21.677], [-13.278, 19.374, 21.677], [-17.322, 23.418, 21.677], [-2.878, 13.596, 21.677], [-6.922, 17.64, 21.677], [-15.589, 17.062, 21.677], [-19.633, 21.107, 21.677], [-2.589, 9.84, 21.677], [-6.634, 13.885, 21.677], [-10.678, 17.929, 21.677], [-14.722, 21.974, 21.677], [-0.278, 12.152, 21.677], [-8.945, 11.574, 21.677], [-12.989, 15.618, 21.677], [-17.033, 19.662, 21.677], [-4.322, 8.107, 24.611], [-8.367, 12.152, 24.611], [-12.411, 16.196, 24.611], [-16.456, 20.24, 24.611], [-2.011, 10.418, 24.611], [-6.056, 14.463, 24.611], [-10.1, 18.507, 24.611], [-14.144, 22.551, 24.611], [-5.767, 10.707, 24.611], [-9.811, 14.751, 24.611], [-13.856, 18.796, 24.611], [-17.9, 22.84, 24.611], [-3.456, 13.018, 24.611], [-7.5, 17.062, 24.611], [-11.544, 21.107, 24.611], [-20.211, 20.529, 24.611]]}, "structure_relaxed_by_DFT": {"cell_angstrom": [[4.622, 4.622, 0.0], [-18.488, 13.866, 0.0], [0.0, 0.0, 30.111]], "elements": ["Br", "Br", "Br", "Br", "Br", "Br", "Br", "K", "K", "K", "K", "K", "K", "K", "Br", "Br", "Br", "Br", "Br", "Br", "Br", "K", "K", "K", "K", "K", "K", "K", "Br", "Br", "Br", "Br", "Br", "Br", "Br", "K", "K", "K", "K", "K", "K", "K", "Sn", "Sn", "Sn", "Sn", "Sn", "Sn", "Sn", "Sn", "Sn", "Sn", "Sn", "Sn", "Sn", "Sn", "Sn", "Sn", "Sn", "Sn", "Sn", "Sn", "Sn", "Sn", "Sn", "Sn", "Sn", "Sn", "Sn", "Sn", "Sn", "Sn", "Sn", "Sn", "Sn", "Sn", "Sn", "Sn", "Sn", "Sn", "Sn", "Sn", "Sn", "Sn", "Sn", "Sn", "Sn", "Sn", "Sn", "Sn", "Sn", "Sn", "Sn", "Sn", "Sn", "Sn", "Sn", "Sn", "Sn", "Sn", "Sn", "Sn", "Sn", "Sn", "Sn", "Sn"], "positions_angstrom": [[-11.555, 16.173, 5.5], [-6.933, 11.551, 5.5], [-11.555, 11.551, 5.5], [-2.311, 6.929, 5.5], [-6.933, 6.929, 5.5], [-16.177, 16.173, 5.5], [-2.311, 2.307, 5.5], [-13.865, 13.861, 5.517], [-9.242, 9.239, 5.517], [-9.242, 13.861, 5.517], [-4.62, 4.617, 5.517], [-4.62, 9.239, 5.517], [-13.865, 18.483, 5.517], [0.002, 4.617, 5.517], [-13.866, 13.866, 8.8], [-9.244, 9.244, 8.8], [-9.244, 13.866, 8.8], [-4.622, 4.622, 8.8], [-4.622, 9.244, 8.8], [0.0, 0.0, 8.8], [0.0, 4.622, 8.8], [-11.555, 16.177, 8.8], [-6.933, 11.555, 8.8], [-11.555, 11.555, 8.8], [-2.311, 6.933, 8.8], [-6.933, 6.933, 8.8], [2.311, 2.311, 8.8], [-2.311, 2.311, 8.8], [-11.546, 16.184, 12.08], [-6.922, 11.561, 12.076], [-11.548, 11.568, 12.085], [-2.297, 6.943, 12.101], [-6.928, 6.943, 12.075], [2.322, 2.324, 12.107], [-2.305, 2.317, 12.084], [-13.845, 13.872, 12.058], [-9.238, 9.256, 12.07], [-9.226, 13.864, 12.06], [-4.626, 4.641, 12.044], [-4.617, 9.26, 12.07], [-18.476, 13.868, 12.034], [0.01, 4.638, 12.05], [-5.603, 10.91, 15.658], [-9.628, 14.939, 15.669], [-13.673, 18.994, 15.678], [-17.715, 23.015, 15.673], [-3.244, 13.186, 15.66], [-7.321, 17.232, 15.657], [-15.99, 16.635, 15.653], [-20.037, 20.702, 15.656], [-2.217, 10.239, 15.645], [-6.258, 14.271, 15.647], [-10.305, 18.287, 15.658], [-14.352, 22.35, 15.661], [0.108, 12.507, 15.654], [-8.566, 11.946, 15.645], [-12.601, 16.021, 15.646], [-16.626, 20.058, 15.646], [-4.468, 7.974, 18.612], [-8.53, 12.001, 18.623], [-12.576, 16.04, 18.639], [-16.625, 20.092, 18.644], [-2.18, 10.266, 18.631], [-6.214, 14.31, 18.614], [-10.237, 18.372, 18.61], [-14.273, 22.427, 18.609], [-5.61, 10.848, 18.636], [-9.669, 14.878, 18.623], [-13.728, 18.911, 18.619], [-17.768, 22.971, 18.619], [-3.303, 13.164, 18.626], [-7.337, 17.206, 18.646], [-11.383, 21.248, 18.66], [-20.05, 20.674, 18.656], [-5.185, 11.288, 21.609], [-9.229, 15.333, 21.609], [-13.273, 19.377, 21.609], [-17.318, 23.422, 21.609], [-2.874, 13.6, 21.609], [-6.918, 17.644, 21.609], [-15.584, 17.066, 21.609], [-19.629, 21.11, 21.609], [-2.585, 9.844, 21.609], [-6.629, 13.888, 21.609], [-10.673, 17.933, 21.609], [-14.718, 21.977, 21.609], [-0.274, 12.155, 21.609], [-8.94, 11.577, 21.609], [-12.984, 15.622, 21.609], [-17.029, 19.666, 21.609], [-4.318, 8.111, 24.542], [-8.362, 12.155, 24.542], [-12.407, 16.199, 24.542], [-16.451, 20.244, 24.542], [-2.007, 10.422, 24.542], [-6.051, 14.466, 24.542], [-10.096, 18.51, 24.542], [-14.14, 22.555, 24.542], [-5.762, 10.711, 24.542], [-9.807, 14.755, 24.542], [-13.851, 18.799, 24.542], [-17.895, 22.844, 24.542], [-3.451, 13.022, 24.542], [-7.496, 17.066, 24.542], [-11.54, 21.11, 24.542], [-20.206, 20.533, 24.542]]}, "notes_on_the_results": {"warnings": ["The first layer's atoms have moved sideways against one another by 0.6 Å in rms, so that layer has turned or rearranged under the rest of the film, and the results are for that structure. In PET-MAD this placing takes 0.06 J/m² to part, against a median of 0.06 for all 16."]}, "run_times": ["search of a film's placings with PET-MAD (106 atoms): 77 s on 16 vCPUs (AMD EPYC).", "r²SCAN+rVV10 relaxation of a slab, 5 runs (42 to 106 atoms): 20 to 250 s each on 16 vCPUs (AMD EPYC).", "r²SCAN+rVV10 relaxation of a joined cell (106 atoms): 168 s on 16 vCPUs (AMD EPYC).", "r²SCAN+rVV10 relaxation of a bare slab, 2 runs (42 atoms): 27 s each on 16 vCPUs (AMD EPYC).", "r²SCAN+rVV10 relaxation of a bare film in the DFT code, 2 runs (64 atoms): 73 to 141 s each on 16 vCPUs (AMD EPYC, Intel Xeon).", "r²SCAN+rVV10 single point of a crystal (2 atoms): 4 s on 16 vCPUs (AMD EPYC).", "HSE06 single point of a crystal (2 atoms): 8 s on 16 vCPUs (AMD EPYC).", "r²SCAN+rVV10 single point of a joined cell (106 atoms): 24 s on 16 vCPUs (AMD EPYC)."]}